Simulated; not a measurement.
{"formula": "VAuGa", "space_group": "P2_1/m", "property": "band gap", "method": {"name": "HSE06, without phonons or spin–orbit coupling", "program": "dft", "known_error": "In our tests HSE06 closed several narrow gaps, of up to 0.3 eV, and an optical one of 0.75 eV. A zero can also be false where the real crystal has a lower symmetry."}, "notes": ["The remaining notes are on the crystal's structure and ground state.", "r²SCAN's large moments on V made several metals' volumes over 5% too large in our tests."], "caution": "The crystal's structure or ground state is in some doubt; see the notes after the results.", "values": {"band_gap_eV": 0.0}, "structure": {"cell": {"a": 2.88, "b": 4.363, "c": 7.514, "beta": 96.64}, "sites": [["V", "2e", 0.1222, 0.25, 0.0912], ["Au", "2e", 0.7137, 0.25, 0.4124], ["Ga", "2e", 0.4022, 0.25, 0.7841]], "relaxed_in": "r²SCAN", "starting_structure": "a calculated one from the Alexandria database"}, "ground_state": {"method": "r²SCAN", "program": "dft", "energy_above_hull_meV_per_atom": 3, "band_gap_eV": 0.0, "band_gap_with_spin_orbit_eV": 0.0, "magnetic_order": "antiferromagnetic"}, "notes_on_the_results": {"notes": ["The remaining notes are on the crystal's structure and ground state.", "Only some starts reach its moments, and DFT often gives such a metal moments that the real one lacks, so this one's may not be real."]}, "run_times": {"this_property": ["HSE06 single point with band energies (12 atoms, 80 k-points, bands at 10 k-points, spin-polarised): 65 s on 16 vCPUs (AMD EPYC).", "HSE06 single point (12 atoms, 80 k-points, spin-polarised): 48 s on 16 vCPUs (AMD EPYC).", "Together these used 30 vCPU-minutes."]}}